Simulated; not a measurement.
{"formula": "Hg2P3Cl", "space_group": "C2/c", "property": "surface energy and band edges", "of": {"face": "(1 0 0)", "termination": "Hg, with P at 1.25 Å beneath it as cut"}, "method": {"name": "r²SCAN on a slab, with HSE06 for the band edges that are marked so", "program": "dft", "known_error": "In our tests on ten faces, ionisation energies were on average 0.4 eV off in HSE06 and 0.8 in r²SCAN, and up to 1.1 and 1.7 too low (MgO), and seven faces' affinities 0.3 and 0.4 eV off on average, and up to 0.9 and 1.2; the surface energy is untested."}, "notes": ["The cut isn't flat, but goes round some atoms.", "The cut breaks 11.7 Hg–Cl (3.05 to 3.45 Å) and 5.8 Hg–P (2.48 Å) bonds per nm², for the two new faces together.", "The slab is bare and stoichiometric. A learned potential (PET-OMat) chose its cut and starting positions, from which r²SCAN relaxed it, with its middle held. A reconstruction may have been missed.", "The values leave out spin–orbit coupling.", "The remaining notes are on the crystal's structure and ground state.", "The gap in r²SCAN is typically 20 to 30% too narrow, by our tests."], "caution": "Some of these results are doubtful; see the notes after them.", "structure": {"cell": {"a": 7.902, "b": 8.888, "c": 7.697, "beta": 97.99}, "sites": [["Hg", "8f", 0.2238, 0.1352, 0.1673], ["P", "4e", 0, 0.306, 0.25], ["P", "8f", 0.117, 0.4426, 0.4736], ["Cl", "4e", 0, 0.8722, 0.25]], "relaxed_in": "r²SCAN", "starting_structure": "a calculated one from the Materials Project", "slab": {"atoms": 60, "thickness_A": 19.6, "surface_cell": {"a": 7.7, "b": 8.89, "gamma": 90.0}}}, "values": {"surface_energy_J_per_m2": 0.49, "ionisation_energy_eV": 5.59, "electron_affinity_eV": 4.21, "ionisation_energy_hse06_eV": 5.78, "electron_affinity_hse06_eV": 4.04, "gap_at_face_eV": 1.38, "tensile_surface_stress_averaged_over_directions_N_per_m": -0.3, "outer_atoms_move_out_from_slab_middle_A": {"Hg": -0.87}}, "ground_state": {"method": "r²SCAN", "program": "dft", "energy_above_hull_meV_per_atom": 0, "magnetic_order": "none"}, "notes_on_the_results": {"notes": ["Relaxing moves Cl atoms by up to 1.4 Å, so the values are of a face that has rearranged, and may no longer end as it was cut."]}, "run_times": {"this_property": ["The learned potential PET-OMat, first guess at the structure, which DFT may not use (12 atoms): 10 s on 4 vCPUs (AMD EPYC).", "The learned potential PET-OMat, screening and relaxations of candidate slabs, 3 runs (at most 128 atoms): from 85 s (1 face) to 9.7 min (15 faces) on 16 vCPUs (AMD EPYC), summing to 13 min.", "r²SCAN single point, 10 runs: from 14 s (24 atoms, 12 k-points, cell with vacuum) to 3.0 min (60 atoms, 60 k-points, cell with vacuum) on 16 vCPUs (AMD EPYC), summing to 8.9 min.", "r²SCAN single point, 5 runs: from 12 s (12 atoms, 60 k-points) to 37 s (36 atoms, 4 k-points, cell with vacuum) on 4 vCPUs (AMD EPYC), summing to 95 s.", "r²SCAN relaxation in a fixed cell, 7 runs (cell with vacuum): from 20 s (24 atoms, 9 k-points, 8 steps) to 2.1 min (60 atoms, 28 k-points, 7 steps) on 16 vCPUs (AMD EPYC), summing to 6.2 min.", "HSE06 single point with band energies (12 atoms, 63 k-points, bands at 3 k-points): 23 s on 16 vCPUs (AMD EPYC).", "r²SCAN single point with band energies, 2 runs (12 atoms, bands at 1 k-point): 8 s (30 k-points) and 10 s (63 k-points) on 4 vCPUs (AMD EPYC).", "r²SCAN single point with band energies, 2 runs (cell with vacuum): 45 s (36 atoms, 12 k-points, bands at 29 k-points) and 61 s (60 atoms, 9 k-points, bands at 16 k-points) on 16 vCPUs (AMD EPYC).", "HSE06 single point, 3 runs (cell with vacuum): from 33 s (24 atoms, 6 k-points) to 2.3 min (36 atoms, 12 k-points) on 16 vCPUs (AMD EPYC), summing to 3.9 min.", "Together these used 9.2 vCPU-hours.", "These runs were for 4 cuts of its faces together."]}}